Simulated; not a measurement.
{"defect": "a dangling bond on Si, backed by three Si (a centre of the Pb family)", "passivant": "H", "place": "0.8 Å into the Si from interface 2, Si(110) under SiO₂", "stack": "SiO₂ on Si(110)", "series": ["one dangling bond's passivants (at H124, a dangling bond on Si, backed by three Si (a centre of the Pb family)) in a stack of SiO₂ on Si(110), by the passivant", "H on the dangling bonds in a stack of SiO₂ on Si(110)", "H, at the dangling bond that H124 leaves in a stack of SiO₂ on Si(110), and in stacks of the same bonding, by the channel's share of Ge"], "model": "The clean cell has 231 atoms and is 10.9 × 11.5 Å in the plane. It repeats 19 Å of Si and 12 Å of amorphous SiO₂, with no vacuum. In the plane the Si has r²SCAN's lattice constant (a = 5.444 Å). The film is one small, fully bonded network of about 2.3 g/cm³, which stands in for the glass. The channel's atoms with one, two and three bonds to O number 10, 1 and 0 at interface 1, and 10, 0 and 0 at interface 2. The cell is one of 48 networks that were annealed by switching bonds under a model of springs, with six H atoms on chosen sorts of site. The learned potential PET-MAD relaxed the lowest, and r²SCAN chose among eight for a low energy, a clean gap, a small field in the channel and a usual density. The cell was aged until 47 anneals and pushes with PET-MAD proposed nothing that r²SCAN put 0.01 eV lower. r²SCAN then relaxed its atoms and its period. A real interface has many local structures, and this is only one.", "method": "Plane-wave PAW DFT in our DFT code, with waves that fade out about a cutoff of 510 eV and end at 561, the one k-point (¼, ¼, ¼) and 0.01 eV of Gaussian smearing. The meta-GGA r²SCAN and the screened hybrid HSE06 each relaxed all the atoms, at a fixed lattice. The learned potential PET-MAD, which knows no charge, relaxed 10 starts of the bare defect and 12 with the passivant, and proposed their forms. Rough neutral single points, and then the relaxed states' orbitals, suggested which charges could be stable with the Fermi level between about -1.6 and 2.7 eV on HSE06's scale below. No charge past ±4 was tried, nor past ±2 in a cell that differs from the clean one only by an O atom or an added H. r²SCAN relaxed the likeliest forms, and any that were built by rule, with the charge +1, 0 or −1 when bare and 0 with the passivant. In each charge that the passivated one held, it also relaxed any new form among the lowest two that another learned potential found from those forms and 32 or more distortions. HSE06 relaxed the lowest of them, and further starts. Each charge's lowest state was then solved again with a free spin and a search for lower electronic states. A charge counts only if it stays at the defect, and its periodic images are removed by this study's own solution of Komsa and Pasquarello's model for layered dielectrics. The single points are only of the charges that HSE06 holds. So small a cell can't show a shallow level. A layer's band edges are calculated apart, in the same functional on a k-mesh, and lined up by the potential at its inner atoms. They are the bulk material's, and lack a thin layer's confinement, though a monolayer's are those of the lone sheet. A crystal's have r²SCAN's shift from spin–orbit coupling, which nothing else has, and a glass's lie in the tails of its bands. No energy has vibrations or temperature.", "known_errors": "Against 10 measured activation energies of H₂'s reaction with dangling bonds and of the H's loss, with zero-point terms, HSE06 was 0.35 eV off on average (16% of their size). That missed our marks, but beat predicting no change between like cases. The others' mean misses were: HISS 0.36 eV (17%), r²SCAN 0.39 eV (18%). At the Si and Ge of a channel, its barriers counted from H₂ in the gas were on average 0.33 eV too low (21%), and its energies to free an H atom 0.48 eV too high (18%). Some of the measured barriers count from H₂ dissolved in the oxide, which could move that first error by 0.1 eV (6%) either way. Those are all in Si, SiGe, SiC or SiO₂, and no other material's, passivant's or step's energy was checked. r²SCAN's anharmonic X–H stretches were on average 2.6% from 12 measured ones, some of them on free surfaces. That failed our check, as it did no better between like cases than predicting no change. Against 10 measured levels of dangling bonds at Si and SiC under SiO₂, HSE06 was 0.58 eV off on average (28% of the gap). That failed our check, as it did no better between like cases than predicting no change. On Si its +1/0 levels were on average 0.31 eV too low (28%), and its 0/−1 levels 0.13 eV too high (12%). On SiC those of a C adatom over a second-layer C, which may not be the measured centre, were 2.01 eV too high (62%). Against 46 measured levels of main-group defects in bulk crystals, placed in the middle of such stacks' channels, HSE06 gave a value for 43, and was 0.13 eV off on average (7% of the gap). That missed our marks, but beat predicting no change between like cases. Against 24 measured levels of transition metals placed likewise, HSE06 was 0.18 eV off on average (13% of the gap). That passed our check. Against 9 measured levels in insulators, which are less surely assigned, HSE06 gave a value for 7, and was 0.54 eV off on average (8% of the insulator's calculated gap), mostly too low. That missed our marks, but beat predicting no change between like cases. Against 36 measured valence offsets at insulators, HSE06 was 0.73 eV off on average (36% of their size), mostly too low. That missed our marks, but beat predicting no change between like cases. HSE06's isotropic hyperfine couplings were a median of 22% from 9 measured ones. That missed our marks, but beat predicting no change between like cases. This stack's HSE06 barrier for holes from Si into amorphous SiO₂, as a mean over its interfaces, is 0.91 eV (20%) under the median of 4 laboratories' measurements. This stack's HSE06 barrier for electrons from the valence edge of Si into amorphous SiO₂, as a mean over its interfaces, is 0.33 eV (8%) under the median of 2 laboratories' measurements. A 4×4 k-mesh moved r²SCAN's formation energies of seven defects by up to 0.03 eV (about 1%) in a stack on Si that is 12 Å wide, and a Si vacancy's by 0.18 eV (about 5%) in one of 11 Å. The search for forms had one round unless the method says two, and it can miss a lower one, above all in a glass. After one round, a harder search put some charge over 0.1 eV lower in r²SCAN in 18 of 70 random defects, by 0.55 eV on average (19% of those formation energies) and up to 1.3. After two, a third round did so in 8 of 50 others, by 0.47 eV on average (23% of those formation energies) and up to 1.0. A state with fewer than two unpaired electrons had our DFT code's light search for lower electronic states, and its standard one lowered none of 180 such states. In 139 defects, VASP's r²SCAN levels on the same structures differed by 0.02 eV on average (0.8% of the first layer's HSE06 gap). In 73 cases drawn at random, a wider search from another seed found a passivated form over 0.1 eV lower in r²SCAN for 21, by up to 3.44 eV (74% of its binding energy). In 69 cases, VASP's r²SCAN binding energy on the same structures differed by 0.03 eV on average (0.5%).", "notes": ["The passivated site is the clean stack's own, which was built round this H.", "In each charge the search preferred forms in which the passivant stays as a cap on that atom. One with other bonds can be lower.", "The lone interstitial: In HSE06's charge +1 it brings the new bonds Si64–H232 and Si80–H232. In HSE06's charge −1 it brings the new bond Si80–H232.", "Bare: At a level outside the gap of Si, one of the two charges would in time give its carrier to those bands. It stays at the defect here, since this thin cell's gap is wider or its own atoms hold it.", "With the passivant: No other charge was run, as no form had an orbital at the defect that could take one in that range. This cell can't show a shallow level."], "conventions": "Edges, levels and orbitals count from each functional's own valence edge of Si, where that layer comes nearest to the bare defect, though a lone interstitial inside that layer counts from the edge at its own place. A built-in field makes that edge vary with depth, which moves any energy that changes the charge. A binding energy is what it takes to remove the passivant, and a reaction energy is negative where passivation gives energy off. An energy at an edge or at mid-gap has the Fermi level there in Si, and each defect in its lowest held charge. Atoms keep their numbers in the clean stack, added ones follow those, and z runs across the layers. Each near atom is at its periodic image nearest the defect, so a bond may cross the cell's edge. An IAO charge is an atom's charge in our DFT code's intrinsic atomic orbitals.", "band_edges_eV": {"HSE06": {"Si": {"valence": 0.0, "conduction": 1.13}, "amorphous SiO₂": {"valence": -3.6, "conduction": 3.87}}, "HISS": {"Si": {"valence": 0.0, "conduction": 1.41}, "amorphous SiO₂": {"valence": -4.09, "conduction": 4.45}}, "TASK": {"Si": {"valence": 0.0, "conduction": 1.0}, "amorphous SiO₂": {"valence": -3.38, "conduction": 5.11}}, "r²SCAN": {"Si": {"valence": 0.0, "conduction": 0.76}, "amorphous SiO₂": {"valence": -3.02, "conduction": 3.34}}, "G₀W₀ from HSE06, in the bulk crystal, on HSE06's scale, with no like correction to the defect's levels": {"known_error": "G₀W₀'s edges aren't shown to be better than the hybrids'. It has no vertex terms or vibrations, its gap of Si is 1.41 eV, or 26% over the 1.12 measured at room temperature, and a start from r²SCAN made seven crystals' gaps 6 to 15% narrower.", "Si": {"valence": -0.55, "conduction": 0.86}}}, "binding_energy_eV": {"against a free H atom": {"with both in charge 0": {"HSE06": 3.36, "HISS": 3.42, "r²SCAN": 3.37}, "at the valence edge": {"HSE06": 3.19, "HISS": 3.18, "r²SCAN": 3.37}, "at mid-gap": {"HSE06": 3.36, "HISS": 3.42, "r²SCAN": 3.37}, "at the conduction edge": {"HSE06": 3.36, "HISS": 3.42, "r²SCAN": 3.37}}, "against interstitial H, as found at one place 7.7 Å into the Si": {"at the valence edge, where HSE06 gives that the charge +1": {"HSE06": 1.8, "r²SCAN": 2.1}, "at mid-gap, where HSE06 gives that the charge +1": {"HSE06": 2.53, "r²SCAN": 2.48}, "at the conduction edge, where HSE06 gives that the charge −1": {"HSE06": 2.41, "r²SCAN": 2.48}}}, "reaction_energy_at_mid-gap_eV": {"exchanging atoms with H₂ molecules": {"HSE06": -1.09, "HISS": -1.16, "r²SCAN": -1.04}}, "effect on the gap of Si": {"bare, it has a deep level in the gap; with the passivant, it is neutral across the gap": ["HSE06", "HISS"], "bare, it is neutral across the gap; with the passivant, it is neutral across the gap": ["r²SCAN"]}, "lowest_held_charges_as_the_Fermi_level_rises_through_that_gap": {"bare": {"HSE06": ["+1", "0"], "HISS": ["+1", "0"], "TASK": ["0"], "r²SCAN": ["0"]}, "passivated": {"HSE06": ["0"], "HISS": ["0"], "r²SCAN": ["0"]}}, "charge_transition_levels_eV": {"bare": {"+1/0": {"HSE06": 0.16, "HISS": 0.25, "TASK": -0.07, "r²SCAN": -0.06}, "0/−1": {"HSE06": 1.14, "HISS": 1.47, "TASK": 1.03, "r²SCAN": 0.89}}, "passivated": "No deep level was found."}, "agreement_of_the_functionals": {"spread_of_the_binding_energy_at_mid-gap": "0.06 eV, or 2% of HSE06's binding energy", "all_give_the_reaction_with_the_elements_one_sign": true, "all_give_one_effect_on_the_gap": false}, "bare_at_mid-gap_in_HSE06": [{"charge": "0", "net_spin_moment_mu_B": 1, "atoms": [{"atom": "Si8", "bonds_angstrom": {"Si19": 2.329, "Si4": 2.33, "Si9": 2.338}, "bond_angles_degrees": [109.4, 110.2, 116.4], "iao_charge": -0.09, "iao_charge_in_the_clean_stack": 0.01}], "largest_move_of_a_host_atom_angstrom": {"within 5 Å": 0.06, "beyond": 0.05}, "hirshfeld_spins": {"Si8": 0.56}, "hyperfine_couplings_MHz": [{"atom": "Si8", "isotope": "Si-29", "isotropic": -291.7, "principal_values": [-431.9, -222.4, -220.9]}, {"atom": "Si17", "isotope": "Si-29", "isotropic": -35.1, "principal_values": [-44.0, -31.2, -30.1]}, {"atom": "Si13", "isotope": "Si-29", "isotropic": -32.0, "principal_values": [-40.3, -28.6, -27.0]}, {"atom": "Si19", "isotope": "Si-29", "isotropic": 12.8, "principal_values": [11.4, 12.4, 14.5]}], "localised_orbitals": [{"eV": -0.03, "spin": "up", "filling": 1.0, "share_on_the_near_atoms": 0.67, "largest_shares": {"Si8": 0.33}}, {"eV": 1.42, "spin": "down", "filling": 0.0, "share_on_the_near_atoms": 0.63, "largest_shares": {"Si8": 0.32}}], "included_correction_for_periodic_images_eV": 0.0}], "passivated_in_HSE06": [{"charge": "0", "net_spin_moment_mu_B": 0, "atoms": [{"atom": "Si8", "bonds_angstrom": {"H124": 1.479, "Si4": 2.341, "Si9": 2.352, "Si19": 2.353}, "bond_angles_degrees": [107.5, 107.8, 108.0, 108.5, 109.6, 115.3], "iao_charge": 0.01, "iao_charge_in_the_clean_stack": 0.01}, {"atom": "H124", "bonds_angstrom": {"Si8": 1.479}, "iao_charge": -0.04, "iao_charge_in_the_clean_stack": -0.04}], "distances_across_the_defect_angstrom": {"Si8–H124": 1.48}, "largest_move_of_a_host_atom_angstrom": {"within 5 Å": 0.0, "beyond": 0.0}, "included_correction_for_periodic_images_eV": 0.0, "near_atoms_angstrom": {"Si8": [-0.47, 0.0, 0.57], "H124": [0.47, 0.0, -0.57], "Si4": [-1.69, 2.0, 0.48], "Si19": [0.8, 0.02, 2.55], "Si9": [-1.76, -1.97, 0.53], "O192": [-1.95, -0.1, -2.28], "O200": [2.44, -1.72, -0.56], "O219": [2.45, 1.74, -0.65], "O169": [0.79, -1.81, -2.6], "O216": [-2.38, 2.16, -1.02], "O184": [-2.58, -2.2, -0.89], "Si144": [1.68, -2.71, -1.58], "O196": [0.68, 2.34, -2.6], "Si135": [1.73, 2.91, -1.51], "Si152": [-2.52, 1.41, -2.45], "O174": [0.68, -3.7, -0.78], "Si6": [3.42, 1.9, 0.69], "Si12": [3.48, -1.83, 0.71], "Si13": [-3.19, 1.98, 2.34]}}], "hydrogen's_vibrations_in_r²SCAN": {"charge": "0", "stretches_with_only_that_bond's_atoms_moving_per_cm": [{"bond": "Si8–H124", "length_angstrom": 1.48, "with_H": {"harmonic": 2246, "anharmonic_fundamental": 2183}, "with_D": {"harmonic": 1616, "anharmonic_fundamental": 1583}}], "harmonic_modes_of_its_H_with_all_other_atoms_held_per_cm": [616, 658, 2211], "their_zero_point_energy_eV": {"H": 0.216, "D": 0.153}}, "run_times": ["r²SCAN relaxation in our DFT code, 32 runs (230 to 232 atoms): 48 to 699 s each on 16 vCPUs (AMD EPYC, AMD EPYC 9755, AMD EPYC 9R45, Intel Xeon, Intel Xeon 6975P-C).", "search of the defect's forms with the learned potential PET-MAD, 4 runs (230 to 232 atoms): 187 to 469 s each on 16 vCPUs (AMD EPYC).", "r²SCAN single point with a search for lower states in our DFT code, 8 runs (230 to 232 atoms): 91 to 337 s each on 16 vCPUs (AMD EPYC, Intel Xeon, Intel Xeon 6975P-C).", "r²SCAN rough single points on the proposed forms in our DFT code, 7 runs (230 to 232 atoms): 26 to 199 s each on 16 vCPUs (AMD EPYC, Intel Xeon).", "HSE06 relaxation in our DFT code, 5 runs (230 to 231 atoms): 167 to 483 s each on 16 vCPUs (AMD EPYC, AMD EPYC 9755).", "HSE06 single point with a search for lower states in our DFT code, 4 runs (231 to 232 atoms): 29 to 36 s each on one H100.", "HSE06 single point with a search for lower states in our DFT code, 3 runs (230 atoms): 28 to 34 s each on one H200.", "HISS single point with a search for lower states in our DFT code, 3 runs (230 atoms): 44 to 73 s each on one H200.", "HISS single point with a search for lower states in our DFT code (231 atoms): 59 s on one H100.", "TASK single point with a search for lower states in our DFT code, 4 runs (230 to 231 atoms): 85 to 181 s each on 16 vCPUs (AMD EPYC).", "relaxations with a learned potential, and not DFT, 7 runs (231 to 232 atoms): 5 to 13 s each on one shared H100.", "HSE06 single point with a search for lower states in our DFT code (231 atoms): 662 s on 32 vCPUs (Intel Xeon).", "HISS single point with a search for lower states in our DFT code (231 atoms): 605 s on 32 vCPUs (Intel Xeon).", "r²SCAN displacements of hydrogen in our DFT code (231 atoms): 613 s on 16 vCPUs (Intel Xeon).", "r²SCAN relaxation in our DFT code, 4 runs (232 atoms): 10 to 13 s each on one H100.", "HSE06 relaxation in our DFT code, 4 runs (232 atoms): 14 to 21 s each on one H100."]}